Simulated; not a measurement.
{"formula": "MnNiAl12", "space_group": "Amm2", "property": "magnetic moments under pressure", "method": {"name": "r²SCAN, from cells of slightly less and more volume with the shape and atoms relaxed, at 0 K", "program": "dft", "known_error": "In our tests of r²SCAN on three strongly magnetic metals, the net moment's fall with pressure was within 12% of the measured one in two of them, but three times too small in YFe₂, and in 29 crystals whose d ln m/d ln V was 1 or more, another meta-GGA found no magnetic order in half, and typically differed by a factor of two in the rest."}, "notes": ["The remaining notes are on the crystal's structure and ground state.", "r²SCAN can give a metal moments that are too large, or that the real one lacks, and can choose the wrong order."], "caution": "Some of these results are doubtful; see the notes after them.", "values": {"log_moment_slope_with_log_volume": 5.47, "hydrostatic_bulk_modulus_GPa": 99.4}, "structure": {"cell": {"a": 8.714, "b": 7.445, "c": 6.473}, "sites": [["Mn", "2a", 0, 0, 0], ["Ni", "2b", 0.5, 0, 0.0672], ["Al", "4c", 0.1508, 0, 0.6803], ["Al", "4c", 0.3481, 0, 0.3875], ["Al", "4d", 0, 0.18, 0.3304], ["Al", "4e", 0.5, 0.1826, 0.7387], ["Al", "8f", 0.2511, 0.1789, 0.0305]], "relaxed_in": "r²SCAN", "starting_structure": "a guess, made by putting other elements into another crystal's structure, and relaxing or resizing it with learned potentials"}, "ground_state": {"method": "r²SCAN", "program": "dft", "energy_above_hull_meV_per_atom": 44, "magnetic_order": "antiferromagnetic"}, "notes_on_the_results": {"notes": ["With 2% less and more volume (steps of 0.02 in ln V), and the shape and atoms relaxed, in the same magnetic order, the pressure changes by +2.08 and −1.89 GPa, which is a bulk modulus of 99.4 GPa. Each 1% of volume changes a by 0.40%, b by 0.33% and c by 0.27%.", "The integral of the spin density's size, which is 0.18 μB per atom, changes by −11.32% when squeezed and by +10.56% when stretched, so d ln m/d ln V is 5.47.", "Its elastic constants didn't settle whether the structure is mechanically stable, and these results are for it with its symmetry kept."]}, "run_times": {"this_property": ["r²SCAN relaxation in a fixed cell, 6 runs (28 atoms, 240 k-points, spin-polarised): from 50 s (1 step) to 2.3 min (4 steps) on 16 vCPUs (AMD EPYC), summing to 8.4 min."]}}